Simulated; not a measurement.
{"series": "Sb adatoms at steps of Ag", "what_changes": "the step", "about": "These values are gathered from the members' own records, and the series may have further members that aren't given here. A pair of members is compared in the methods that have both. The methods disagree on it if two put it in opposite orders, each by more than any stated margin, and it's otherwise too close to tell if one is within that margin. Signs are counted likewise. A percentage is null where the mean size is within the margin. Agreement between methods doesn't show that they're right.", "quantities": [{"quantity": "barrier for hopping along the step's foot, in eV", "methods_and_checks": ["Plane-wave PAW in the DFT code. Sites and paths were searched on a learned potential that was corrected to each member's first method, and were converged in every semilocal one, while any hybrid's values are single points. The steps lie only four to six rows apart, and wider terraces weren't tried. That, the slab's thinness and its k-mesh can each move a small value by a large part of itself. A barrier for hopping is the highest saddle on the lowest route that was found from the adatom's lowest site to a copy of it, less that site's energy. Against 5 measured barriers along steps, r²SCAN+rVV10's median error is 35% (0.27 eV), and against 10 measured Ehrlich–Schwoebel barriers it is 0.15 eV (120% of their mean size), with 0.68 eV the worst. PBEsol's are 39% and 136%, and RPBE's 30% and 98%. Always guessing the median measured value would err by 18% and 0.05 eV (44%), so both miss our marks. It was noticed afterwards that one measured descent probably counts from a trap at the step's brink. Counted so, r²SCAN+rVV10's median error falls to 0.10 eV (85%), which still misses. Real steps have kinks, at which descent can be easier."], "members": [{"member": "a B step (with a triangular microfacet) of Ag(111)", "r²SCAN+rVV10": 0.419, "PBEsol": 0.427, "RPBE": 0.354}, {"member": "a close-packed step of Ag(100)", "r²SCAN+rVV10": 0.376, "PBEsol": 0.4, "RPBE": 0.346}, {"member": "an A step (with a square microfacet) of Ag(111)", "r²SCAN+rVV10": 0.398, "PBEsol": 0.432, "RPBE": 0.369}], "agreement": {"margin": 0.02, "all methods": {"on_each_member's_sign": {"agree": 3, "disagree": 0}, "on_each_pair's_order": {"agree": 1, "disagree": 0, "too_close_to_tell": 2}}, "PBEsol against r²SCAN+rVV10": {"on_each_member's_sign": {"agree": 3, "disagree": 0}, "on_each_pair's_order": {"agree": 2, "disagree": 0, "too_close_to_tell": 1}, "mean_difference": 0.022, "mean_absolute_difference_as_percent_of_the_mean_size": 5.5, "mean_absolute_difference_in_changes_between_members_as_percent_of_their_mean_size": 60.5}, "RPBE against r²SCAN+rVV10": {"on_each_member's_sign": {"agree": 3, "disagree": 0}, "on_each_pair's_order": {"agree": 1, "disagree": 0, "too_close_to_tell": 2}, "mean_difference": -0.0413, "mean_absolute_difference_as_percent_of_the_mean_size": 10.4, "mean_absolute_difference_in_changes_between_members_as_percent_of_their_mean_size": 83.7}}}, {"quantity": "Ehrlich–Schwoebel barrier, by a hop, in eV", "methods_and_checks": ["Plane-wave PAW in the DFT code. Sites and paths were searched on a learned potential that was corrected to each member's first method, and were converged in every semilocal one, while any hybrid's values are single points. The steps lie only four to six rows apart, and wider terraces weren't tried. That, the slab's thinness and its k-mesh can each move a small value by a large part of itself. An Ehrlich–Schwoebel barrier is the descent's saddle less that of the terrace's hop. Against 5 measured barriers along steps, r²SCAN+rVV10's median error is 35% (0.27 eV), and against 10 measured Ehrlich–Schwoebel barriers it is 0.15 eV (120% of their mean size), with 0.68 eV the worst. PBEsol's are 39% and 136%, and RPBE's 30% and 98%. Always guessing the median measured value would err by 18% and 0.05 eV (44%), so both miss our marks. It was noticed afterwards that one measured descent probably counts from a trap at the step's brink. Counted so, r²SCAN+rVV10's median error falls to 0.10 eV (85%), which still misses. Real steps have kinks, at which descent can be easier."], "members": [{"member": "a B step (with a triangular microfacet) of Ag(111)", "r²SCAN+rVV10": 0.639, "PBEsol": 0.632, "RPBE": 0.537}, {"member": "a close-packed step of Ag(100)", "r²SCAN+rVV10": 0.39, "PBEsol": 0.385, "RPBE": 0.3}, {"member": "an A step (with a square microfacet) of Ag(111)", "r²SCAN+rVV10": 0.494, "PBEsol": 0.496, "RPBE": 0.421}], "agreement": {"margin": 0.02, "all methods": {"on_each_member's_sign": {"agree": 3, "disagree": 0}, "on_each_pair's_order": {"agree": 3, "disagree": 0}}, "PBEsol against r²SCAN+rVV10": {"on_each_member's_sign": {"agree": 3, "disagree": 0}, "on_each_pair's_order": {"agree": 3, "disagree": 0}, "mean_difference": -0.00333, "mean_absolute_difference_as_percent_of_the_mean_size": 0.9, "mean_absolute_difference_in_changes_between_members_as_percent_of_their_mean_size": 3.6}, "RPBE against r²SCAN+rVV10": {"on_each_member's_sign": {"agree": 3, "disagree": 0}, "on_each_pair's_order": {"agree": 3, "disagree": 0}, "mean_difference": -0.0883, "mean_absolute_difference_as_percent_of_the_mean_size": 17.4, "mean_absolute_difference_in_changes_between_members_as_percent_of_their_mean_size": 11.6}}}, {"quantity": "Ehrlich–Schwoebel barrier, by exchange, in eV", "methods_and_checks": ["Plane-wave PAW in the DFT code. Sites and paths were searched on a learned potential that was corrected to each member's first method, and were converged in every semilocal one, while any hybrid's values are single points. The steps lie only four to six rows apart, and wider terraces weren't tried. That, the slab's thinness and its k-mesh can each move a small value by a large part of itself. An Ehrlich–Schwoebel barrier is the descent's saddle less that of the terrace's hop. Against 5 measured barriers along steps, r²SCAN+rVV10's median error is 35% (0.27 eV), and against 10 measured Ehrlich–Schwoebel barriers it is 0.15 eV (120% of their mean size), with 0.68 eV the worst. PBEsol's are 39% and 136%, and RPBE's 30% and 98%. Always guessing the median measured value would err by 18% and 0.05 eV (44%), so both miss our marks. It was noticed afterwards that one measured descent probably counts from a trap at the step's brink. Counted so, r²SCAN+rVV10's median error falls to 0.10 eV (85%), which still misses. Real steps have kinks, at which descent can be easier."], "members": [{"member": "a B step (with a triangular microfacet) of Ag(111)", "r²SCAN+rVV10": 0.043, "PBEsol": 0.02, "RPBE": 0.008}, {"member": "a close-packed step of Ag(100)", "r²SCAN+rVV10": -0.249, "PBEsol": -0.266, "RPBE": -0.264}, {"member": "an A step (with a square microfacet) of Ag(111)", "r²SCAN+rVV10": -0.112, "PBEsol": -0.098, "RPBE": -0.131}], "agreement": {"margin": 0.02, "all methods": {"on_each_member's_sign": {"agree": 2, "disagree": 0, "too_close_to_tell": 1}, "on_each_pair's_order": {"agree": 3, "disagree": 0}}, "PBEsol against r²SCAN+rVV10": {"on_each_member's_sign": {"agree": 2, "disagree": 0, "too_close_to_tell": 1}, "on_each_pair's_order": {"agree": 3, "disagree": 0}, "mean_difference": -0.00867, "mean_absolute_difference_as_percent_of_the_mean_size": 13.4, "mean_absolute_difference_in_changes_between_members_as_percent_of_their_mean_size": 12.7}, "RPBE against r²SCAN+rVV10": {"on_each_member's_sign": {"agree": 2, "disagree": 0, "too_close_to_tell": 1}, "on_each_pair's_order": {"agree": 3, "disagree": 0}, "mean_difference": -0.023, "mean_absolute_difference_as_percent_of_the_mean_size": 17.1, "mean_absolute_difference_in_changes_between_members_as_percent_of_their_mean_size": 6.8}}}, {"quantity": "energy at the step's foot, from the terrace, in eV", "methods_and_checks": ["Plane-wave PAW in the DFT code. Sites and paths were searched on a learned potential that was corrected to each member's first method, and were converged in every semilocal one, while any hybrid's values are single points. The steps lie only four to six rows apart, and wider terraces weren't tried. That, the slab's thinness and its k-mesh can each move a small value by a large part of itself. It is negative where the step's foot binds the adatom more strongly than the terrace does. It wasn't checked against measurements."], "members": [{"member": "a B step (with a triangular microfacet) of Ag(111)", "r²SCAN+rVV10": -0.637, "PBEsol": -0.657, "RPBE": -0.489}, {"member": "a close-packed step of Ag(100)", "r²SCAN+rVV10": -0.203, "PBEsol": -0.207, "RPBE": -0.074}, {"member": "an A step (with a square microfacet) of Ag(111)", "r²SCAN+rVV10": -0.874, "PBEsol": -0.887, "RPBE": -0.677}], "agreement": {"margin": 0.02, "all methods": {"on_each_member's_sign": {"agree": 3, "disagree": 0}, "on_each_pair's_order": {"agree": 3, "disagree": 0}}, "PBEsol against r²SCAN+rVV10": {"on_each_member's_sign": {"agree": 3, "disagree": 0}, "on_each_pair's_order": {"agree": 3, "disagree": 0}, "mean_difference": -0.0123, "mean_absolute_difference_as_percent_of_the_mean_size": 2.2, "mean_absolute_difference_in_changes_between_members_as_percent_of_their_mean_size": 2.4}, "RPBE against r²SCAN+rVV10": {"on_each_member's_sign": {"agree": 3, "disagree": 0}, "on_each_pair's_order": {"agree": 3, "disagree": 0}, "mean_difference": 0.158, "mean_absolute_difference_as_percent_of_the_mean_size": 27.7, "mean_absolute_difference_in_changes_between_members_as_percent_of_their_mean_size": 10.1}}}, {"quantity": "adsorption energy at the step's foot, in eV", "methods_and_checks": ["Plane-wave PAW in the DFT code. Sites and paths were searched on a learned potential that was corrected to each member's first method, and were converged in every semilocal one, while any hybrid's values are single points. The steps lie only four to six rows apart, and wider terraces weren't tried. That, the slab's thinness and its k-mesh can each move a small value by a large part of itself. An adsorption energy is from the clean slab and the free atom, and is negative where the atom binds. Against 26 measured adsorption energies of metal atoms, nearly all on metals, r²SCAN+rVV10's median error is 26% (0.53 eV; always guessing the measured median gives 15%), and it binds too strongly in 21. That misses our mark of 10%."], "members": [{"member": "a B step (with a triangular microfacet) of Ag(111)", "r²SCAN+rVV10": -3.519, "PBEsol": -3.786, "RPBE": -2.683}, {"member": "a close-packed step of Ag(100)", "r²SCAN+rVV10": -3.488, "PBEsol": -3.772, "RPBE": -2.611}, {"member": "an A step (with a square microfacet) of Ag(111)", "r²SCAN+rVV10": -3.636, "PBEsol": -3.915, "RPBE": -2.772}], "agreement": {"margin": 0.02, "all methods": {"on_each_member's_sign": {"agree": 3, "disagree": 0}, "on_each_pair's_order": {"agree": 2, "disagree": 0, "too_close_to_tell": 1}}, "PBEsol against r²SCAN+rVV10": {"on_each_member's_sign": {"agree": 3, "disagree": 0}, "on_each_pair's_order": {"agree": 2, "disagree": 0, "too_close_to_tell": 1}, "mean_difference": -0.277, "mean_absolute_difference_as_percent_of_the_mean_size": 7.8, "mean_absolute_difference_in_changes_between_members_as_percent_of_their_mean_size": 11.5}, "RPBE against r²SCAN+rVV10": {"on_each_member's_sign": {"agree": 3, "disagree": 0}, "on_each_pair's_order": {"agree": 3, "disagree": 0}, "mean_difference": 0.859, "mean_absolute_difference_as_percent_of_the_mean_size": 24.2, "mean_absolute_difference_in_changes_between_members_as_percent_of_their_mean_size": 27.7}}}]}